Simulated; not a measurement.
{"formula": "CeYb3S6", "space_group": "P2_1/m", "property": "a calculation that gave no result", "of": {"calculation": "small strains"}, "method": {"name": "small strains, for the crystal as relaxed in r²SCAN+rVV10", "program": "The DFT code for the ground state"}, "notes": ["The remaining notes are on the crystal's structure and ground state.", "r²SCAN leaves the 4f electron of trivalent Ce at the Fermi level, which can make an insulator a metal. A partly filled 4f shell has several states in r²SCAN, and a calculation can end in one that is up to 0.1 eV per atom above the lowest. r²SCAN binds trivalent Yb too weakly, by about 0.6 eV for each Yb atom beyond its usual error, and divalent YbCl₂ by 0.4, in our tests against measurement. It also puts Yb's filled 4f levels too high, which narrows the gap of a compound of divalent Yb or closes it.", "r²SCAN+rVV10 can give a metal moments that are too large, or that the real one lacks, and can choose the wrong order."], "caution": "The crystal's structure or ground state is in some doubt; see the notes after the results.", "structure": {"cell": {"a": 11.171, "b": 3.939, "c": 10.859, "beta": 108.98}, "sites": [["Ce", "2e", 0.1972, 0.25, 0.051], ["Yb", "2e", 0, 0.25, 0.6773], ["Yb", "2e", 0.3355, 0.25, 0.443], ["Yb", "2e", 0.5866, 0.25, 0.1622], ["S", "2e", 0.1134, 0.25, 0.4795], ["S", "2e", 0.2495, 0.25, 0.8107], ["S", "2e", 0.5571, 0.25, 0.3932], ["S", "2e", 0.5975, 0.25, 0.9185], ["S", "2e", 0.7756, 0.25, 0.7416], ["S", "2e", 0.9605, 0.25, 0.111]], "relaxed_in": "r²SCAN+rVV10", "starting_structure": "a calculated one from the Materials Project"}, "ground_state": {"method": "r²SCAN+rVV10", "program": "dft", "energy_above_hull_meV_per_atom": 24, "magnetic_order": "ferrimagnetic", "kind_of_order_is_decided_in_this_method": false}, "notes_on_the_results": {"notes": ["A strained cell's electrons did not reach self-consistency.", "The remaining notes are on the crystal's structure and ground state.", "The crystal's relaxation moved far from the starting structure.", "The magnetic order is undecided, since the runs disagree on how the lowest states rank.", "With an open 4f shell on Yb, the crystal may really have a gap: in our tests r²SCAN left none in NaYbS₂, to which HSE06 gave 2.2 eV."]}, "run_times": {"this_calculation": ["r²SCAN+rVV10 relaxation in a fixed cell for the elastic constants, with its SCF unconverged, 9 runs (20 atoms, 300 k-points, spin-polarised): 8.6 to 22 min each on 16 vCPUs (AMD EPYC), summing to 2.0 h.", "r²SCAN+rVV10 relaxation in a fixed cell for the elastic constants, 2 runs (20 atoms, 300 k-points, spin-polarised): 48 min (7 steps) and 51 min (5 steps) on 16 vCPUs (AMD EPYC).", "Together these used 59 vCPU-hours."]}}